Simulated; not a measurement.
{"material": "amorphous SiO₂/largely crystalline HfO₂ with an oxide layer of 75% Nb and 25% Ge", "family": "dipole layers between amorphous silica and largely crystalline hafnia", "design": {"dopant": "Ge", "codopant": "Nb", "share": 75}, "added_cations_1e14_per_cm2": {"Ge": 1.81, "Nb": 5.44}, "method": "Learned potentials made this structure. NEP89 quenched the two films, and PET-MAD relaxed them, and then, with every mass set to 25 u, melted the middle of the stack at 5000 K, held it at 3200 K for 4.5 ps, cooled it to 1400 K in 9 ps and then to 100 K, and relaxed it. r²SCAN at 500 eV (PAW, Γ point, dipole correction) then relaxed it for up to 12 steps, towards 0.12 eV/Å. Atoms tagged 0 stayed where the potentials put them, and those tagged 2 moved as one body. The undoped stacks' and crystalline oxides' values were calculated beforehand in the DFT code, with the same PAW files. A threshold shift is the vacuum step of a blank, which is the same stack with a layer of HfO₂, less this stack's.", "check_against_measurements": "This method missed its check: for six elements, differences between mean shifts were 0.32 V off, where 0.25 was allowed and predicting no change gives 0.44. That supports a large change's direction, and not its size. The other quantities are unchecked. No measured shift was compared for Ge. No measured shift was compared for Nb.", "limits": "There is no silicon channel, gate metal or fixed charge, and the layer was put at the interface by hand. The potentials have no explicit long-range electrostatics. PET-MAD's energies favour large dipoles more than r²SCAN's do, so it probably exaggerates differences between layers. The slab's free faces can set its gap. The melt's height is fixed by an assumed volume for each oxide, which the added thickness mostly repeats.", "note": "This is one small glass. Its step scatters from glass to glass by 0.6 to 1.2 V, depending on the layer, so only the mean of many is a prediction. A state's shares are as the DFT code divides it among the atoms, and another division would give other shares.", "zero_of_the_shifts": "The blank only adds HfO₂ to HfO₂, which should shift nothing, yet its vacuum step lies 0.26 ± 0.05 V from that of the stack with no layer, for an unknown cause. So the zero of these shifts is unsure by about that much, and those from the blank were mostly more negative than the measured ones. This layer's mean shift is negative from the blank and positive from the stack with no layer, so the calculation doesn't show which way it moves a threshold.", "threshold_shift_of_all_cells_V": {"mean": -0.16, "standard_error": 0.061, "cells": 126, "mean_from_the_stack_with_no_layer": 0.1}, "r2SCAN": {"vacuum_step_hafnia_less_silica_eV": -0.27, "slab_gap_eV": 2.313, "highest_filled_state_shares": {"Si": 0.0, "O": 0.96, "Hf": 0.04, "Ge": 0.0, "Nb": 0.0}, "lowest_empty_state_shares": {"Si": 0.0, "O": 0.36, "Hf": 0.03, "Ge": 0.0, "Nb": 0.6}, "threshold_shift_V": -1.126, "largest_force_left_eV_per_angstrom": 0.095, "dopants": {"Ge": {"effective_coordination_number": 3.92, "oxygen_bond_angstrom": 1.745, "share_of_its_oxygens_on_Si": 0.12, "share_of_its_oxygens_on_Hf": 0.75}, "Nb": {"effective_coordination_number": 4.73, "oxygen_bond_angstrom": 1.928, "share_of_its_oxygens_on_Si": 0.21, "share_of_its_oxygens_on_Hf": 0.54}}, "Si_O_Si_bridges": 44, "oxygens_on_one_Si": 8, "O_O_bonds": 0}, "structure_from_the_learned_potentials": {"cell_angstrom": [10.5, 10.5, 29.0], "elements": "Si O O Si O O O O O O O O O O Si O O O O Si O Si O Si O O O Si O O Si O Si Si O O O O O Si O O Si Si Si Si Si O O O O O O Si Si O O O Si Si Si Si O O O O O O Si Si O O O O Hf O O Hf Hf O O Hf O O O O O Hf Hf O O Hf Hf O O Hf O O O O O Hf O O O Hf Hf Hf O O Hf O O O Hf O O O O O O O O Hf O Hf Hf Hf Hf O O O O O O O O Hf Hf Hf Hf O O O O O O O Ge O O O O O O O O O O Nb Nb O O Nb Nb Nb Ge O O Nb O", "tags": "100111110011010010000000101011011001100100010100000110010011110011111001221221222221111112221121211121212221121212221122112211212111221212221111111111111111111111111111111", "positions_angstrom": [[5.057, 4.956, 9.586], [6.033, 1.217, 6.044], [3.886, 8.082, 8.36], [2.327, 4.149, 10.902], [1.037, 3.095, 10.611], [1.78, 5.659, 11.049], [10.426, 0.993, 9.028], [6.323, 4.018, 9.886], [4.447, 2.524, 7.77], [1.002, 2.716, 5.007], [10.461, 0.676, 18.043], [7.29, 1.821, 10.478], [8.086, 0.843, 7.73], [1.438, 7.77, 9.46], [3.244, 1.565, 8.3], [6.092, 9.52, 7.576], [2.822, 3.871, 12.446], [9.304, 9.105, 7.779], [6.905, 5.936, 5.772], [1.547, 9.244, 5.611], [5.449, 5.414, 8.023], [9.769, 4.477, 8.24], [0.288, 3.91, 7.14], [2.596, 6.413, 5.734], [6.491, 10.325, 12.052], [10.462, 9.365, 5.332], [8.547, 10.153, 10.224], [6.982, 0.121, 6.746], [7.192, 6.18, 12.369], [3.577, 4.21, 9.816], [2.14, 1.703, 5.622], [8.362, 3.966, 11.587], [5.573, 6.457, 12.345], [4.805, 9.402, 8.547], [7.857, 9.764, 5.678], [8.858, 3.422, 9.065], [1.636, 2.49, 17.409], [8.753, 5.523, 7.55], [1.642, 5.239, 5.136], [2.285, 0.005, 12.203], [5.622, 3.816, 5.871], [9.032, 7.354, 5.715], [8.516, 5.862, 5.986], [7.765, 0.562, 11.362], [4.952, 2.414, 6.22], [1.041, 1.498, 10.114], [9.152, 8.893, 6.143], [4.192, 6.049, 5.714], [2.104, 0.169, 5.07], [2.278, 7.878, 5.029], [9.487, 4.816, 5.124], [2.635, 1.594, 9.749], [10.32, 7.334, 11.366], [5.515, 5.344, 6.387], [2.284, 7.912, 8.111], [5.467, 9.263, 9.996], [2.138, 6.531, 7.289], [2.01, 1.713, 7.258], [9.119, 0.001, 8.712], [0.704, 6.558, 10.244], [8.072, 4.913, 12.867], [7.725, 3.343, 10.228], [3.814, 0.082, 8.138], [1.738, 9.137, 7.214], [10.49, 5.483, 9.297], [8.594, 1.212, 12.628], [5.048, 6.023, 10.84], [3.749, 10.186, 11.586], [5.204, 9.449, 11.571], [0.465, 4.179, 5.549], [3.65, 2.209, 5.272], [5.121, 5.672, 13.712], [7.282, 10.036, 23.926], [2.034, 3.025, 23.944], [10.286, 6.446, 18.373], [2.034, 10.029, 23.932], [4.477, 6.522, 23.993], [2.096, 8.162, 19.753], [5.906, 3.025, 22.452], [9.721, 3.029, 23.99], [7.281, 3.032, 23.92], [0.661, 10.03, 22.46], [9.723, 6.532, 23.984], [2.157, 4.436, 15.405], [5.202, 8.048, 18.21], [0.24, 8.476, 18.592], [1.063, 0.244, 11.159], [3.409, 3.525, 16.857], [7.24, 4.709, 19.633], [2.033, 6.532, 23.942], [4.477, 3.02, 23.988], [0.663, 3.031, 22.469], [4.766, 6.215, 18.606], [9.179, 4.773, 19.022], [10.046, 4.78, 22.174], [5.045, 9.944, 18.379], [2.07, 8.277, 21.98], [8.53, 10.12, 19.9], [0.947, 9.967, 20.384], [3.652, 4.24, 18.783], [7.318, 8.279, 21.975], [2.12, 4.852, 19.901], [10.044, 8.281, 22.168], [3.365, 6.571, 20.116], [2.073, 4.782, 21.987], [8.576, 8.28, 23.557], [3.326, 1.272, 23.565], [7.231, 1.183, 19.934], [2.216, 7.122, 17.907], [7.32, 4.787, 21.971], [2.03, 0.537, 17.524], [4.476, 10.022, 23.99], [6.354, 3.023, 20.257], [9.723, 10.03, 23.983], [8.573, 1.28, 23.554], [7.316, 1.28, 21.968], [3.991, 1.361, 17.383], [8.446, 7.132, 17.968], [10.045, 1.283, 22.17], [4.79, 1.273, 22.169], [6.639, 0.857, 17.944], [7.045, 1.35, 15.358], [4.795, 4.776, 22.178], [3.325, 8.272, 23.566], [5.782, 10.298, 20.214], [2.2, 6.48, 15.993], [8.573, 4.78, 23.557], [5.943, 5.108, 15.483], [5.907, 10.026, 22.458], [0.831, 3.206, 20.162], [7.214, 6.712, 15.562], [0.782, 6.493, 20.248], [2.07, 1.285, 21.98], [4.793, 8.274, 22.175], [6.34, 5.041, 17.856], [7.283, 6.531, 23.936], [1.969, 10.163, 15.843], [0.664, 6.53, 22.466], [5.912, 6.526, 22.463], [3.328, 4.773, 23.57], [10.379, 3.107, 18.391], [3.031, 9.781, 18.796], [1.026, 4.827, 18.058], [6.054, 6.181, 20.203], [4.282, 0.055, 14.178], [1.942, 9.274, 13.218], [5.285, 9.967, 16.349], [7.52, 4.011, 14.131], [10.086, 9.933, 19.305], [0.122, 2.923, 13.941], [9.095, 2.74, 16.38], [4.139, 5.574, 16.519], [8.353, 9.57, 16.758], [8.576, 2.147, 18.728], [3.236, 2.193, 15.156], [10.423, 6.832, 16.344], [9.342, 8.243, 14.33], [5.208, 8.053, 12.406], [5.278, 3.233, 15.96], [8.606, 7.759, 16.22], [5.084, 1.105, 15.601], [3.424, 7.874, 15.3], [2.21, 1.398, 13.012], [10.375, 7.158, 13.275], [8.313, 1.037, 16.941], [2.05, 3.027, 13.947], [3.004, 9.392, 14.654], [9.492, 0.668, 15.17], [9.501, 5.508, 13.365], [8.944, 2.116, 14.308], [1.413, 6.712, 14.072]]}, "structure_after_r2SCAN": {"cell_angstrom": [10.5, 10.5, 29.0], "elements": "Si O O Si O O O O O O O O O O Si O O O O Si O Si O Si O O O Si O O Si O Si Si O O O O O Si O O Si Si Si Si Si O O O O O O Si Si O O O Si Si Si Si O O O O O O Si Si O O O O Hf O O Hf Hf O O Hf O O O O O Hf Hf O O Hf Hf O O Hf O O O O O Hf O O O Hf Hf Hf O O Hf O O O Hf O O O O O O O O Hf O Hf Hf Hf Hf O O O O O O O O Hf Hf Hf Hf O O O O O O O Ge O O O O O O O O O O Nb Nb O O Nb Nb Nb Ge O O Nb O", "tags": "100111110011010010000000101011011001100100010100000110010011110011111001221221222221111112221121211121212221121212221122112211212111221212221111111111111111111111111111111", "positions_angstrom": [[5.051, 4.917, 9.562], [6.033, 1.217, 6.044], [3.886, 8.082, 8.36], [2.33, 4.093, 10.849], [1.014, 3.055, 10.583], [1.78, 5.601, 11.046], [10.411, 0.994, 9.002], [6.294, 3.943, 9.842], [4.447, 2.524, 7.77], [1.002, 2.716, 5.007], [10.577, 0.43, 17.843], [7.281, 1.758, 10.417], [8.086, 0.843, 7.73], [1.466, 7.744, 9.47], [3.244, 1.565, 8.3], [6.092, 9.52, 7.576], [2.904, 3.741, 12.338], [9.304, 9.105, 7.779], [6.905, 5.936, 5.772], [1.547, 9.244, 5.611], [5.449, 5.414, 8.023], [9.769, 4.477, 8.24], [0.288, 3.91, 7.14], [2.596, 6.413, 5.734], [6.487, 10.287, 12.019], [10.462, 9.365, 5.332], [8.546, 10.094, 10.185], [6.982, 0.121, 6.746], [7.236, 6.115, 12.31], [3.553, 4.198, 9.74], [2.14, 1.703, 5.622], [8.358, 3.888, 11.528], [5.613, 6.374, 12.323], [4.805, 9.402, 8.547], [7.857, 9.764, 5.678], [8.845, 3.406, 9.021], [1.792, 2.238, 17.261], [8.753, 5.523, 7.55], [1.642, 5.239, 5.136], [2.284, -0.153, 12.086], [5.622, 3.816, 5.871], [9.032, 7.354, 5.715], [8.516, 5.862, 5.986], [7.76, 0.504, 11.307], [4.952, 2.414, 6.22], [1.039, 1.455, 10.092], [9.152, 8.893, 6.143], [4.192, 6.049, 5.714], [2.104, 0.169, 5.07], [2.278, 7.878, 5.029], [9.487, 4.816, 5.124], [2.642, 1.588, 9.751], [10.333, 7.306, 11.337], [5.515, 5.344, 6.387], [2.284, 7.912, 8.111], [5.523, 9.208, 9.964], [2.138, 6.531, 7.289], [2.01, 1.713, 7.258], [9.118, -0.008, 8.697], [0.728, 6.526, 10.236], [8.115, 4.846, 12.806], [7.707, 3.285, 10.176], [3.814, 0.082, 8.138], [1.738, 9.137, 7.214], [10.505, 5.466, 9.287], [8.655, 1.126, 12.525], [5.057, 5.957, 10.824], [3.746, 10.052, 11.463], [5.227, 9.368, 11.538], [0.465, 4.179, 5.549], [3.65, 2.209, 5.272], [5.18, 5.55, 13.659], [7.415, 9.772, 23.727], [2.167, 2.76, 23.744], [10.413, 6.191, 18.197], [2.167, 9.765, 23.732], [4.611, 6.257, 23.793], [2.211, 7.928, 19.575], [6.04, 2.761, 22.253], [9.855, 2.764, 23.79], [7.415, 2.768, 23.72], [0.794, 9.766, 22.26], [9.856, 6.268, 23.784], [2.282, 4.228, 15.286], [5.364, 7.8, 17.999], [0.36, 8.232, 18.386], [1.07, 0.122, 11.041], [3.543, 3.291, 16.715], [7.371, 4.451, 19.451], [2.167, 6.268, 23.743], [4.611, 2.755, 23.788], [0.797, 2.767, 22.269], [4.897, 5.987, 18.442], [9.307, 4.519, 18.828], [10.18, 4.515, 21.975], [5.18, 9.694, 18.167], [2.203, 8.013, 21.78], [8.647, 9.874, 19.708], [1.071, 9.726, 20.173], [3.809, 3.984, 18.63], [7.452, 8.015, 21.775], [2.262, 4.598, 19.725], [10.178, 8.017, 21.969], [3.49, 6.331, 19.918], [2.206, 4.518, 21.787], [8.71, 8.016, 23.357], [3.459, 1.008, 23.366], [7.348, 0.933, 19.757], [2.326, 6.898, 17.728], [7.453, 4.523, 21.771], [2.148, 0.284, 17.392], [4.61, 9.758, 23.791], [6.479, 2.774, 20.056], [9.856, 9.766, 23.783], [8.706, 1.016, 23.354], [7.45, 1.016, 21.769], [4.125, 1.076, 17.182], [8.57, 6.921, 17.849], [10.179, 1.019, 21.97], [4.923, 1.009, 21.969], [6.76, 0.652, 17.759], [7.182, 1.169, 15.208], [4.929, 4.512, 21.978], [3.459, 8.007, 23.366], [5.9, 10.044, 19.996], [2.359, 6.266, 15.831], [8.707, 4.515, 23.358], [6.094, 4.895, 15.397], [6.041, 9.761, 22.258], [0.964, 2.95, 19.975], [7.351, 6.521, 15.429], [0.916, 6.241, 20.054], [2.203, 1.02, 21.781], [4.927, 8.009, 21.975], [6.49, 4.812, 17.65], [7.416, 6.267, 23.736], [2.076, 9.947, 15.697], [0.797, 6.266, 22.266], [6.046, 6.262, 22.263], [3.462, 4.509, 23.371], [10.517, 2.871, 18.214], [3.185, 9.51, 18.604], [1.174, 4.582, 17.893], [6.188, 5.919, 20.007], [4.36, -0.152, 14.012], [1.975, 9.093, 13.086], [5.479, 9.736, 16.129], [7.587, 3.922, 14.061], [10.196, 9.68, 19.103], [0.231, 2.805, 13.857], [9.212, 2.553, 16.244], [4.254, 5.354, 16.39], [8.496, 9.379, 16.652], [8.717, 1.899, 18.581], [3.367, 2.0, 14.988], [10.501, 6.562, 16.176], [9.486, 8.14, 14.272], [5.251, 7.975, 12.374], [5.403, 3.007, 15.829], [8.727, 7.548, 16.106], [5.221, 0.882, 15.427], [3.562, 7.69, 15.152], [2.232, 1.231, 12.892], [10.486, 7.04, 13.222], [8.438, 0.812, 16.804], [2.156, 2.859, 13.829], [3.095, 9.187, 14.49], [9.633, 0.488, 15.009], [9.562, 5.414, 13.274], [9.069, 1.967, 14.218], [1.55, 6.528, 13.942]]}, "run_times": ["melt and quench of 2 cells with the learned potential PET-MAD, 64 runs (171 atoms): 3,231 to 6,951 s each on 4 vCPUs (AMD EPYC).", "r²SCAN relaxation, 127 runs (171 atoms): 97 to 907 s each on 16 vCPUs (AMD EPYC, Intel Xeon).", "HSE06 single point, 4 runs (171 atoms): 388 to 1,281 s each on 16 vCPUs (AMD EPYC, Intel Xeon)."]}